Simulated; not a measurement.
{"formula": "MgCd2O3", "space_group": "P-3m1", "property": "elastic stiffness", "method": {"name": "r²SCAN, from the stresses under strains of about 1% with the atoms relaxed, at 0 K", "program": "dft", "known_error": "In our tests of r²SCAN on semiconductors and insulators without moments, the bulk modulus was typically 6% from the measured one (167 crystals), and the shear modulus 4%, mostly too high (57)."}, "notes": ["The constants are the independent ones, in Voigt's notation, with x along a and y in the plane of a and b.", "The first three moduli are a polycrystal's, as Hill's means of Reuss's and Voigt's bounds, and they give the sound speeds and the Debye temperature. The hydrostatic bulk modulus is a single crystal's, in the limit of zero pressure. The minimum conductivity is Cahill's estimate of what vibrations alone would carry in the same solid fully disordered, at high temperature, and isn't the crystal's.", "An elastically stable crystal can still have unstable vibrations.", "The remaining notes are on the crystal's structure and ground state.", "The gap of an oxide of Zn, Cd, In or tetravalent Sn in r²SCAN is often half the real one."], "structure": {"cell": {"a": 3.197, "c": 8.001}, "sites": [["Mg", "1a", 0, 0, 0], ["Cd", "2d", "1/3", "2/3", 0.3234], ["O", "1b", 0, 0, 0.5], ["O", "2d", "1/3", "2/3", 0.858]], "relaxed_in": "r²SCAN", "starting_structure": "a calculated one from the Open Quantum Materials Database"}, "values": {"bulk_modulus_GPa": 152, "shear_modulus_GPa": 66.5, "young_modulus_GPa": 174, "poisson_ratio": 0.31, "elastically_stable": true, "elastic_constants_GPa": {"C11": 236, "C12": 103, "C13": 105, "C33": 269, "C44": 62.5, "C14": -3.0}, "density_g_per_cm3": 6.97, "hydrostatic_bulk_modulus_GPa": 151, "bulk_modulus_bounds_GPa": [151, 152], "shear_modulus_bounds_GPa": [66.3, 66.8], "universal_anisotropy_index": 0.04, "bulk_over_shear_modulus": 2.28, "young_moduli_along_x_y_z_GPa": [175, 175, 204], "linear_compressibilities_along_x_y_z_per_TPa": [2.37, 2.37, 1.87], "longitudinal_sound_speed_km_per_s": 5.87, "transverse_sound_speed_km_per_s": 3.09, "mean_sound_speed_km_per_s": 3.46, "debye_temperature_K": 452, "minimum_lattice_thermal_conductivity_W_per_m_K": 1.3}, "ground_state": {"method": "r²SCAN", "program": "dft", "energy_above_hull_meV_per_atom": 52, "magnetic_order": "none"}, "run_times": {"this_property": ["r²SCAN relaxation in a fixed cell for the elastic constants, 4 runs (6 atoms, 243 k-points): from 13 s to 13 s (both of those: 4 steps) on 4 vCPUs (AMD EPYC), summing to 52 s."]}}